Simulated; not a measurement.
{"formula": "ZnS", "space_group": "P3m1", "property": "lattice thermal conductivity", "of": {"temperature_K": 600}, "method": {"name": "the phonons' Boltzmann equation with three-phonon, four-phonon and isotope scattering, and wave-like tunnelling between branches, on forces from r²SCAN", "program": "The DFT code, phono3py 4.13 and FourPhonon 1.3, with our own scripts for the force constants", "known_error": "In our test of r²SCAN near 300 K on 7 crystals with such strongly damped phonons, it was typically a factor of 1.4 from the measured value, and mostly too low."}, "notes": ["The conductivity is a mean over directions, for the perfect lattice as it is at 0 K, whether or not that survives to this temperature.", "The force constants were fitted to the forces in 50 randomly displaced supercells, with Born charges found by perturbation theory with r²SCAN.", "The strongest bonds set the cubic forces' share, which says little of a loosely held atom.", "The carriers' medians are weighted by the heat that each mode carries, and that of the free path needn't be the product of the other two. These medians follow whichever modes still carry the heat, so more scattering can raise them.", "Branches are counted from the lowest at each wavevector.", "The phonons' mesh has 243 wavevectors, and a listed mode's share of the heat is that of all its equivalent wavevectors together. The modes nearest Γ also stand for the longer waves that the mesh misses, so their shares, and those of the lowest frequencies, depend on the mesh. The four-phonon rates are sampled at random, so the lifetime and share of a mode that is scattered mostly that way can be far off.", "Tunnelling between branches is in the conductivity, and is left out of the shares of the heat and of the medians.", "Wavevectors q are in the reciprocal axes of the conventional cell.", "The remaining notes are on the crystal's structure and ground state.", "The gap in r²SCAN is typically 20 to 30% too narrow, by our tests."], "caution": "Some of these results are doubtful; see the notes after them.", "structure": {"cell": {"a": 3.81, "c": 43.598}, "sites": [["Zn", "1a", 0, 0, 0], ["Zn", "1a", 0, 0, 0.143], ["Zn", "1a", 0, 0, 0.3572], ["Zn", "1a", 0, 0, 0.5714], ["Zn", "1a", 0, 0, 0.7143], ["Zn", "1b", "1/3", "2/3", 0.0715], ["Zn", "1b", "1/3", "2/3", 0.2857], ["Zn", "1b", "1/3", "2/3", 0.4287], ["Zn", "1b", "1/3", "2/3", 0.6428], ["Zn", "1b", "1/3", "2/3", 0.8572], ["Zn", "1c", "2/3", "1/3", 0.2143], ["Zn", "1c", "2/3", "1/3", 0.5], ["Zn", "1c", "2/3", "1/3", 0.7857], ["Zn", "1c", "2/3", "1/3", 0.9286], ["S", "1a", 0, 0, 0.0535], ["S", "1a", 0, 0, 0.1965], ["S", "1a", 0, 0, 0.4108], ["S", "1a", 0, 0, 0.6249], ["S", "1a", 0, 0, 0.7678], ["S", "1b", "1/3", "2/3", 0.1251], ["S", "1b", "1/3", "2/3", 0.3392], ["S", "1b", "1/3", "2/3", 0.4822], ["S", "1b", "1/3", "2/3", 0.6965], ["S", "1b", "1/3", "2/3", 0.9108], ["S", "1c", "2/3", "1/3", 0.2679], ["S", "1c", "2/3", "1/3", 0.5535], ["S", "1c", "2/3", "1/3", 0.8392], ["S", "1c", "2/3", "1/3", 0.9822]], "relaxed_in": "r²SCAN", "starting_structure": "a calculated one from the Materials Project"}, "values": {"conductivity_W_per_m_K": 11, "conductivity_by_axis_W_per_m_K": null, "isotopically_pure_conductivity_W_per_m_K": 11, "conductivity_in_100_nm_grains_W_per_m_K": 5.8, "frequency_below_which_heat_is_carried_in_100_nm_grains_cm-1": {"50%": 69, "90%": 138}, "percent_of_heat_by_the_lowest_three_branches_in_100_nm_grains": 18, "lattice_thermal_diffusivity_mm2_per_s": 5.3, "isochoric_heat_capacity_MJ_per_m3_K": 2.06, "heat_carriers": {"median_free_path_nm": 120, "median_speed_km_per_s": 2.5, "median_lifetime_ps": 36, "percent_of_heat_capacity_that_carries_half_the_heat": 0.97}, "frequency_below_which_heat_is_carried_cm-1": {"50%": 61, "90%": 117}, "percent_of_heat_by_frequency_cm-1": {"0 to 40": 30, "40 to 60": 17, "60 to 80": 33, "80 to 100": 7, "100 to 120": 4, "120 to 140": 4, "over 140": 5}, "percent_of_heat_by_branch": {"1": 10, "2": 10, "3": 7, "4": 7, "5": 6, "6": 4, "7 to 84": 56}, "modes_that_carry_the_most_heat": [{"branch": 13, "at": "q = (1/9, 0, 0)", "equivalent_wavevectors": 6, "frequency_cm-1": 63, "speed_km_per_s": 4.5, "lifetime_ps": 36, "percent_of_heat": 3.8}, {"branch": 11, "at": "q = (1/9, 0, 1/3)", "equivalent_wavevectors": 6, "frequency_cm-1": 61, "speed_km_per_s": 3.8, "lifetime_ps": 42, "percent_of_heat": 2.9}, {"branch": 2, "at": "q = (1/9, 0, 0)", "equivalent_wavevectors": 6, "frequency_cm-1": 31, "speed_km_per_s": 2.5, "lifetime_ps": 85, "percent_of_heat": 2.6}, {"branch": 14, "at": "q = (0, 1/9, 1/3)", "equivalent_wavevectors": 6, "frequency_cm-1": 65, "speed_km_per_s": 3.9, "lifetime_ps": 34, "percent_of_heat": 2.5}, {"branch": 2, "at": "q = (1/9, 0, 1/3)", "equivalent_wavevectors": 6, "frequency_cm-1": 32, "speed_km_per_s": 2.5, "lifetime_ps": 86, "percent_of_heat": 2.5}, {"branch": 2, "at": "q = (0, 1/9, 1/3)", "equivalent_wavevectors": 6, "frequency_cm-1": 32, "speed_km_per_s": 2.5, "lifetime_ps": 84, "percent_of_heat": 2.4}, {"branch": 1, "at": "q = (1/9, 0, 1/3)", "equivalent_wavevectors": 6, "frequency_cm-1": 31, "speed_km_per_s": 2.5, "lifetime_ps": 75, "percent_of_heat": 2.3}, {"branch": 1, "at": "q = (0, 1/9, 1/3)", "equivalent_wavevectors": 6, "frequency_cm-1": 31, "speed_km_per_s": 2.5, "lifetime_ps": 73, "percent_of_heat": 2.2}], "heat_capacity_weighted_anharmonic_linewidth_percent_of_frequency": 4.1, "cubic_forces_at_classical_thermal_displacements_percent_of_harmonic": 28, "four_phonon_percent_of_heat_carrying_phonons_scattering": 30, "tunnelling_percent_of_conductivity": 6}, "ground_state": {"method": "r²SCAN", "program": "dft", "energy_above_hull_meV_per_atom": 0, "magnetic_order": "none"}, "notes_on_the_results": {"notes": ["The values by direction aren't settled, since the mesh of phonons is too coarse for them.", "The conductivity would be 50% higher without four-phonon scattering, and 1% lower in the relaxation-time approximation.", "The grains' walls are taken to scatter every phonon. The conductivity in grains includes 0.61 W/(m K) of tunnelling, which was calculated again with the walls' scattering added to the modes' widths.", "Tunnelling isn't calculated again for the mean values without four-phonon scattering and with one isotope of each element, but is held at 0.61 W/(m K).", "By the fitted force constants, the lowest optical mode at Γ is 20 cm⁻¹, moving the atoms mostly perpendicular to c, with 68% of its kinetic energy on Zn and 32% on S; and the lowest mode of the waves that double the cell, at A, is 10 cm⁻¹, moving the atoms mostly perpendicular to c, with 67% of its kinetic energy on Zn and 33% on S. Under 40 cm⁻¹ the fit can be off by tens of cm⁻¹, and can hide a weak instability. A mode can be low because its atoms are heavy, so these shares needn't show which atom is held most loosely.", "At 600 K its phonons are strongly damped. Heat then also shifts their frequencies, which is left out, and can change the value by a third or more.", "In its harmonic spectrum, by frozen waves, a mode at Γ or on the zone's boundary is too soft, beside the calculation's noise, to be sure of its frequency or that it's real."]}, "run_times": {"this_property": ["Drawing of randomly displaced supercells: 3 s on 4 vCPUs (AMD EPYC).", "r²SCAN single point, 54 runs: from 18 s (84 atoms, 10 k-points) to 79 s (140 atoms, 12 k-points) on 16 vCPUs, summing to 32 min.", "r²SCAN DFPT permittivity and Born charges with their ground state (28 atoms, 49 k-points, further k-points of its own for the field's response): 68 s on 16 vCPUs (AMD EPYC).", "phono3py and FourPhonon, phonon Boltzmann transport with three-phonon scattering and randomly sampled four-phonon processes, after a fit of force constants to given forces (28 atoms, 243 three-phonon q-points): 20 min on 16 vCPUs (AMD EPYC).", "Together these used 14 vCPU-hours."]}}